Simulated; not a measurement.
{"material": "HfO2 with Ba on 3.12% of the cation sites and Mo on 3.12% of the cation sites, stress-free", "wanted": "its permittivity, stiffness and piezoelectric constants", "series": ["Fluorite oxides with 1 Ba on cation sites and 1 Mo on cation sites, in a cell of 32 formula units, stress-free: the host changes", "HfO2 with 1 X on cation sites and 1 Mo on cation sites, in a cell of 32 formula units, stress-free: the element X changes", "HfO2 with n Ba on cation sites and n Mo on cation sites, in a cell of 32 formula units, stress-free: the number n changes"], "method": "Plane-wave PAW DFT in our DFT code, at 0 K, in a neutral periodic cell of 32 formula units, Hf30BaMoO64, with a smooth cutoff centred at 570 eV (510 in HSE06). Structures were searched with the learned potential PET-MAD, and relaxed on the forces of r²SCAN+rVV10. The cations are in one fixed quasi-random arrangement. The search for the tetragonal phase leans against forms in which Hf and Zr lose their eighth bond, so such a form can lie lower. The cell's edges are relaxed and its angles held, but for the monoclinic one. Values in r²SCAN, PBEsol, LDA and HSE06 are each relaxed again in that functional, on its own lattice. Gaps are between the last filled and the first empty level on four k-points that include Γ, after a search for lower electronic states. Optical permittivities and Born charges are by perturbation theory, on k-points that our DFT code refines. The ions' harmonic response, the stiffness and the Berry phases are by finite differences on the k-point (¼, ¼, ¼), and in HSE06 on those four points.", "definitions": "Permittivities are relative and at fixed strain, stiffnesses are at fixed field, and piezoelectric constants are the proper ones. All are those of one domain, with no part from moving walls, hopping defects or a change of phase. Axes 1, 2 and 3 are x, y and z, which lie along or near each cell's a, b and c. In the polar phase a is the long axis, and c points along the polarisation as counted from the fluorite structure. The tetragonal phase has a cell like the fluorite's, and its fourfold axis is that of its largest shift, which is usually a. d33f is along c, with the plane across it clamped. A mean is a third of the trace. The effective polar frequency is that at which one vibration with all the Born charges' strength would give the ions' part of the permittivity. The shifts are means along axis 3, for a field or a strain along it, and linearity is tested only there. Coordinations are Hoppe's effective ones.", "known_errors": ["Mean errors of r²SCAN+rVV10 against measurements at room temperature, with marks that were set beforehand: monoclinic and polar fluorites' static permittivity, 17% on 4 values (mark 25%); bulk yttria-stabilised zirconia's static permittivity, 21% on 4 values (mark 20%) and 44% on 1 change with doping, which misses; doped tetragonal and cubic films' static permittivity, 41% on 6 values (mark 25%), which misses; yttria-stabilised zirconia's optical permittivity, 9% on 1 value (mark 10%).", "For HfO2 and its alloys alone, the sizes were off by these amounts: static permittivity −31 to +145% (8 values).", "For ZrO2 and its alloys alone, the sizes were off by these amounts: static permittivity −11 to +27% (6 values); optical permittivity +9% (1 value).", "Laboratories differ by up to about half on these permittivities. Stiffnesses, piezoelectric constants, strained films and uncompensated vacancies weren't checked against measurements.", "Against denser k-meshes, in one or two doped cells, the semilocal permittivities, stiffnesses and e33 moved by 0.2% at most, and the shears' e by under 2%, but the one k-point splits tetragonal HfO2's two equal principal values by up to 6%.", "In 16 polar cells VASP, along our DFT code's patterns of shifts, differed on average by 2.9% in the ions' part of ε33, 3.7% in e33 and 0.6% in C33.", "In 3 doped hafnias, the standard deviation between two or three quasi-random arrangements was 0 to 2% in the monoclinic phase's mean static permittivity, 1 to 5% in the polar one's, 18 to 39% in the tetragonal one's and 7 to 43% in e33.", "In 5 doped zirconias, the standard deviation between two or three quasi-random arrangements was 0 to 1% in the monoclinic phase's mean static permittivity, 1 to 10% in the polar one's, 2 to 7% in the tetragonal one's and 3 to 32% in e33."], "doubts": ["Some of these results are doubtful; see the notes after them."], "phases": {"polar orthorhombic (Pca2₁)": {"mean_static_permittivity": {"r²SCAN+rVV10": 23.6, "r²SCAN": 24.9, "PBEsol": 25.1, "LDA": 23.4, "HSE06": 25.9}, "static_permittivity_11_22_33": {"r²SCAN+rVV10": [20.8, 25.7, 24.3], "r²SCAN": [21.2, 27.4, 26.0], "PBEsol": [22.2, 27.8, 25.3], "LDA": [21.1, 26.0, 23.2], "HSE06": [20.4, 28.0, 29.2]}, "mean_optical_permittivity": {"r²SCAN+rVV10": 4.87, "r²SCAN": 4.83, "PBEsol": 5.3, "LDA": 5.34, "HSE06": 4.48}, "e33_C_per_m2": {"r²SCAN+rVV10": -1.7, "r²SCAN": -1.72, "PBEsol": -1.6, "LDA": -1.69, "HSE06": -2.64}, "e31_C_per_m2": {"r²SCAN+rVV10": -2.52, "r²SCAN": -3.24, "PBEsol": -2.44, "LDA": -1.86, "HSE06": -5.1}, "e32_C_per_m2": {"r²SCAN+rVV10": -1.63, "r²SCAN": -1.78, "PBEsol": -1.57, "LDA": -1.43, "HSE06": -2.58}, "e15_C_per_m2": {"r²SCAN+rVV10": -0.3, "r²SCAN": -0.43, "PBEsol": -0.29, "LDA": -0.18, "HSE06": -0.7}, "e24_C_per_m2": {"r²SCAN+rVV10": 0.73, "r²SCAN": 0.71, "PBEsol": 0.78, "LDA": 0.8, "HSE06": 0.49}, "d33_pm_per_V": {"r²SCAN+rVV10": -2.6, "r²SCAN": -2.2, "PBEsol": -2.4, "LDA": -3.2, "HSE06": -7.9}, "d31_pm_per_V": {"r²SCAN+rVV10": -6.4, "r²SCAN": -10.9, "PBEsol": -6.5, "LDA": -3.5, "HSE06": -44.2}, "d32_pm_per_V": {"r²SCAN+rVV10": -1.2, "r²SCAN": -0.9, "PBEsol": -1.2, "LDA": -1.2, "HSE06": -0.7}, "d15_pm_per_V": {"r²SCAN+rVV10": -3.4, "r²SCAN": -5.6, "PBEsol": -3.5, "LDA": -1.9, "HSE06": -17.0}, "d24_pm_per_V": {"r²SCAN+rVV10": 8.3, "r²SCAN": 8.2, "PBEsol": 9.4, "LDA": 9.2, "HSE06": 3.5}, "d33f_pm_per_V": {"r²SCAN+rVV10": -4.73, "r²SCAN": -4.75, "PBEsol": -4.6, "LDA": -4.76, "HSE06": -8.36}, "C11_C22_C33_GPa": {"r²SCAN+rVV10": [331, 384, 362], "r²SCAN": [275, 375, 364], "PBEsol": [318, 367, 349], "LDA": [374, 390, 359], "HSE06": [152, 353, 344]}, "C23_C13_C12_GPa": {"r²SCAN+rVV10": [131, 94, 132], "r²SCAN": [126, 75, 109], "PBEsol": [128, 96, 129], "LDA": [139, 117, 155], "HSE06": [100, 15, 52]}, "C44_C55_C66_GPa": {"r²SCAN+rVV10": [91, 86, 126], "r²SCAN": [88, 76, 118], "PBEsol": [84, 80, 118], "LDA": [90, 91, 129], "HSE06": [88, 59, 114]}, "Hill_bulk_and_shear_moduli_GPa": {"r²SCAN+rVV10": [198, 107], "r²SCAN": [178, 101], "PBEsol": [192, 100], "LDA": [215, 108], "HSE06": [109, 88]}, "gap_eV": {"r²SCAN+rVV10": 1.79, "r²SCAN": 1.9, "PBEsol": 1.57, "LDA": 1.47, "HSE06": 3.15}, "lattice_constants_A": {"r²SCAN+rVV10": [5.256, 5.044, 5.072], "r²SCAN": [5.28, 5.056, 5.089], "PBEsol": [5.252, 5.043, 5.07], "LDA": [5.201, 5.003, 5.024], "HSE06": [5.29, 5.058, 5.093]}, "what_explains_them_in_r²SCAN+rVV10": {"volume_per_cation_site_A3": 33.62, "density_g_per_cm3": 10.206, "by_element": {"Ba": {"coordination": 6.9, "bond_A": 2.481, "bader_charge_e": 1.54, "mean_born_charge_e": 2.95, "shift_against_O_pm_per_MV_per_cm": 0.91, "shift_against_O_pm_per_percent_of_strain": -3.06}, "Hf": {"coordination": 6.6, "bond_A": 2.13, "bader_charge_e": 2.73, "mean_born_charge_e": 5.23, "shift_against_O_pm_per_MV_per_cm": 0.8, "shift_against_O_pm_per_percent_of_strain": -1.16}, "Mo": {"coordination": 6.0, "bond_A": 1.962, "bader_charge_e": 2.84, "mean_born_charge_e": 6.27, "shift_against_O_pm_per_MV_per_cm": 0.78, "shift_against_O_pm_per_percent_of_strain": -1.29}, "O": {"coordination": 3.3, "bond_A": 2.121, "bader_charge_e": -1.35, "mean_born_charge_e": -2.6}}, "largest_shear_stress_that_the_held_shape_leaves_GPa": 0.4, "anions'_mean_polar_shift_A": 0.283, "effective_polar_frequency_per_cm": 290, "ions'_part_of_the_permittivity_33": {"linear": 19.5, "between fields of ±1 MV/cm": 19.5}, "with_the_ions_clamped": {"e33_C_per_m2": 0.62, "C33_GPa": 442}, "ions'_part_of_e33_C_per_m2": {"linear": -2.32, "between strains of ±0.5%": -2.32}}}, "tetragonal (P4₂/nmc)": {"mean_static_permittivity": {"r²SCAN+rVV10": 47.2, "r²SCAN": 54.3, "PBEsol": 46.3, "LDA": 74.8, "HSE06": 46.0}, "static_permittivity's_principal_values": {"r²SCAN+rVV10": [19.8, 49.5, 72.2], "r²SCAN": [19.8, 66.0, 77.2], "PBEsol": [21.4, 50.0, 67.4], "LDA": [21.3, 58.8, 144.3], "HSE06": [20.2, 55.5, 62.4]}, "mean_optical_permittivity": {"r²SCAN+rVV10": 4.78, "r²SCAN": 4.75, "PBEsol": 5.2, "LDA": 5.26, "HSE06": 4.45}, "Hill_bulk_and_shear_moduli_GPa": {"r²SCAN+rVV10": [178, 34]}, "gap_eV": {"r²SCAN+rVV10": 2.56, "r²SCAN": 2.57, "PBEsol": 2.29, "LDA": 2.22, "HSE06": 3.82}, "lattice_constants_A": {"r²SCAN+rVV10": [5.222, 5.087, 5.078], "r²SCAN": [5.255, 5.098, 5.091], "PBEsol": [5.213, 5.086, 5.077], "LDA": [5.143, 5.047, 5.033], "HSE06": [5.249, 5.098, 5.093]}, "share_of_Hf_and_Zr_with_eight_bonds_of_those_that_vacancies_allow": {"r²SCAN+rVV10": 0.7, "r²SCAN": 0.57, "PBEsol": 0.6, "LDA": 0.73, "HSE06": 0.57}, "what_explains_them_in_r²SCAN+rVV10": {"volume_per_cation_site_A3": 33.72, "density_g_per_cm3": 10.174, "by_element": {"Ba": {"coordination": 7.9, "bond_A": 2.527, "bader_charge_e": 1.53, "mean_born_charge_e": 2.87, "shift_against_O_pm_per_MV_per_cm": 14.9}, "Hf": {"coordination": 6.5, "bond_A": 2.131, "bader_charge_e": 2.73, "mean_born_charge_e": 5.26, "shift_against_O_pm_per_MV_per_cm": 15.08}, "Mo": {"coordination": 4.0, "bond_A": 1.79, "bader_charge_e": 2.8, "mean_born_charge_e": 5.52, "shift_against_O_pm_per_MV_per_cm": 14.35}, "O": {"coordination": 3.1, "bond_A": 2.114, "bader_charge_e": -1.35, "mean_born_charge_e": -2.6}}, "largest_shear_stress_that_the_held_shape_leaves_GPa": 0.7, "anions'_mean_tetragonal_shift_along_a_b_c_A": [0.28, 0.08, 0.0], "effective_polar_frequency_per_cm": 191, "ions'_part_of_the_permittivity_33": {"linear": 63.5, "between fields of ±1 MV/cm": 338.0}}}, "monoclinic (P2₁/c)": {"mean_static_permittivity": {"r²SCAN+rVV10": 18.9, "r²SCAN": 19.5, "PBEsol": 20.0, "LDA": 19.0, "HSE06": 19.3}, "static_permittivity's_principal_values": {"r²SCAN+rVV10": [15.4, 19.9, 21.5], "r²SCAN": [15.8, 20.5, 22.3], "PBEsol": [16.2, 20.9, 22.8], "LDA": [15.4, 19.8, 21.6], "HSE06": [15.7, 19.8, 22.4]}, "mean_optical_permittivity": {"r²SCAN+rVV10": 4.76, "r²SCAN": 4.71, "PBEsol": 5.16, "LDA": 5.21, "HSE06": 4.36}, "Hill_bulk_and_shear_moduli_GPa": {"r²SCAN+rVV10": [167, 97]}, "gap_eV": {"r²SCAN+rVV10": 1.57, "r²SCAN": 1.59, "PBEsol": 1.35, "LDA": 1.33, "HSE06": 2.79}, "lattice_constants_A": {"r²SCAN+rVV10": [5.248, 5.11, 5.207], "r²SCAN": [5.295, 5.139, 5.205], "PBEsol": [5.264, 5.119, 5.199], "LDA": [5.201, 5.066, 5.164], "HSE06": [5.32, 5.154, 5.193]}, "what_explains_them_in_r²SCAN+rVV10": {"angles_deg": [90.0, 90.0, 98.8], "volume_per_cation_site_A3": 34.5, "density_g_per_cm3": 9.944, "by_element": {"Ba": {"coordination": 6.6, "bond_A": 2.47, "bader_charge_e": 1.53, "mean_born_charge_e": 2.92, "shift_against_O_pm_per_MV_per_cm": 0.57}, "Hf": {"coordination": 6.7, "bond_A": 2.127, "bader_charge_e": 2.72, "mean_born_charge_e": 5.17, "shift_against_O_pm_per_MV_per_cm": 0.54}, "Mo": {"coordination": 6.0, "bond_A": 1.963, "bader_charge_e": 2.84, "mean_born_charge_e": 6.38, "shift_against_O_pm_per_MV_per_cm": 0.58}, "O": {"coordination": 3.3, "bond_A": 2.121, "bader_charge_e": -1.34, "mean_born_charge_e": -2.57}}, "largest_shear_stress_that_the_held_shape_leaves_GPa": 0.8, "effective_polar_frequency_per_cm": 330, "ions'_part_of_the_permittivity_33": {"linear": 15.0, "between fields of ±1 MV/cm": 15.0}}}}, "changes": {"from": "HfO2, stress-free", "the polar phase's mean static permittivity": {"r²SCAN+rVV10": 2.7, "r²SCAN": 3.3, "PBEsol": 2.8, "LDA": 2.3, "HSE06": 5.1, "methods_agree_on_the_sign": "yes"}, "the polar phase's e33, in C/m²": {"r²SCAN+rVV10": -0.3, "r²SCAN": -0.45, "PBEsol": -0.26, "LDA": -0.22, "HSE06": -1.34, "methods_agree_on_the_sign": "yes"}, "the polar phase's d33 with its plane clamped, in pm/V": {"r²SCAN+rVV10": -1.31, "r²SCAN": -1.65, "PBEsol": -1.18, "LDA": -1.12, "HSE06": -5.25, "methods_agree_on_the_sign": "yes"}, "the tetragonal phase's mean static permittivity": {"r²SCAN+rVV10": -32.4, "r²SCAN": -67.8, "PBEsol": -39.1, "LDA": 18.6, "HSE06": -35.3, "methods_agree_on_the_sign": "no"}, "the monoclinic phase's mean static permittivity": {"r²SCAN+rVV10": 1.6, "r²SCAN": 1.9, "PBEsol": 1.8, "LDA": 1.5, "HSE06": 2.3, "methods_agree_on_the_sign": "yes"}}, "r²SCAN+rVV10_structure_of_the_polar_phase": {"cell_A": [[10.512, 0.0, 0.0], [0.0, 10.088, 0.0], [0.0, 0.0, 10.144]], "fractional_positions": {"Ba": "0.9937 0.0012 0.9991", "Hf": "0.9815 0.9912 0.5003; 0.0163 0.7554 0.7467; 0.0143 0.7590 0.2492; 0.9861 0.4908 0.0011; 0.9840 0.4905 0.5002; 0.0211 0.2552 0.7421; 0.0167 0.2625 0.2560; 0.7643 0.9856 0.7458; 0.7640 0.9924 0.2548; 0.7371 0.7617 0.0086; 0.7338 0.7577 0.4986; 0.7661 0.4925 0.2480; 0.7260 0.2579 0.0048; 0.7337 0.2560 0.4974; 0.4843 0.9910 0.9991; 0.4830 0.9940 0.4997; 0.5101 0.7597 0.7460; 0.5158 0.7611 0.2487; 0.4829 0.4929 0.0019; 0.4826 0.4960 0.4977; 0.5168 0.2550 0.7530; 0.5130 0.2602 0.2522; 0.2654 0.9875 0.7506; 0.2667 0.9908 0.2496; 0.2360 0.7542 0.9970; 0.2306 0.7593 0.4968; 0.2684 0.4879 0.7485; 0.2654 0.4941 0.2525; 0.2349 0.2635 0.0037; 0.2369 0.2567 0.4977", "Mo": "0.7684 0.4864 0.7523", "O": "0.8568 0.8337 0.8618; 0.8820 0.8512 0.6214; 0.8673 0.8562 0.3789; 0.8645 0.8393 0.1385; 0.9283 0.5747 0.8044; 0.8114 0.5839 0.5805; 0.9308 0.5910 0.3247; 0.8145 0.5851 0.0646; 0.8543 0.3591 0.8689; 0.8843 0.3561 0.6260; 0.8635 0.3583 0.3764; 0.8828 0.3579 0.1246; 0.9241 0.0921 0.7779; 0.8067 0.0820 0.5545; 0.9336 0.0913 0.3180; 0.7946 0.1009 0.0877; 0.6160 0.8804 0.8743; 0.6309 0.8924 0.6233; 0.6151 0.8928 0.3765; 0.6292 0.9000 0.1256; 0.6883 0.6330 0.8067; 0.5659 0.6604 0.5690; 0.6835 0.6597 0.3202; 0.5699 0.6593 0.0693; 0.6186 0.3977 0.8726; 0.6473 0.3974 0.6339; 0.6148 0.3958 0.3796; 0.6290 0.3960 0.1280; 0.6788 0.1525 0.8269; 0.5654 0.1635 0.5731; 0.6766 0.1618 0.3232; 0.5536 0.1678 0.0672; 0.3704 0.8531 0.8743; 0.3823 0.8552 0.6242; 0.3653 0.8563 0.3751; 0.3898 0.8569 0.1235; 0.4354 0.5919 0.8223; 0.3160 0.5923 0.5715; 0.4330 0.5933 0.3217; 0.3210 0.5918 0.0730; 0.3694 0.3561 0.8740; 0.3917 0.3575 0.6240; 0.3661 0.3577 0.3750; 0.3796 0.3570 0.1265; 0.4321 0.0878 0.8178; 0.3165 0.0896 0.5708; 0.4333 0.0909 0.3222; 0.3120 0.0861 0.0673; 0.1333 0.8746 0.8586; 0.1306 0.8945 0.6200; 0.1134 0.8958 0.3747; 0.1514 0.8714 0.1370; 0.1765 0.6426 0.8228; 0.0644 0.6582 0.5690; 0.1797 0.6578 0.3239; 0.0580 0.6649 0.0614; 0.1138 0.3875 0.8761; 0.1382 0.3926 0.6249; 0.1170 0.3958 0.3785; 0.1324 0.4191 0.1271; 0.1788 0.1524 0.8255; 0.0665 0.1643 0.5621; 0.1858 0.1601 0.3229; 0.0787 0.1940 0.0868"}}, "notes_on_the_results": {"doubts": ["The polar phase's softest strain has a modulus of 86 GPa in r²SCAN+rVV10, 75 GPa in r²SCAN, 79 GPa in PBEsol, 88 GPa in LDA and 43 GPa in HSE06, so the constants d that involve it are uncertain.", "The methods disagree widely on the polar phase's e33, in C/m²: from -2.64 to -1.6.", "In every method the tetragonal cell has distorted with the cell's own period, and only 57 to 73% of the Hf and Zr that could have eight bonds keep them. That can halve its permittivity.", "The tetragonal phase's ions don't respond linearly to fields of ±1 MV/cm in r²SCAN+rVV10, so its linear values may hold only for much smaller ones.", "The methods disagree widely on the tetragonal phase's mean static permittivity: from 46.0 to 74.8."]}, "run_times": ["one phase's search with PET-MAD, and its r²SCAN+rVV10 relaxations in our DFT code, 6 runs (96 atoms): 269 to 998 s each on 8 vCPUs (AMD EPYC, Intel Xeon).", "r²SCAN+rVV10 relaxations and responses to fields and strains, for 3 phases, in our DFT code (96 atoms): 13,282 s on 16 vCPUs (Intel Xeon).", "the phases relaxed again in r²SCAN, in our DFT code, with steps from PET-MAD (96 atoms): 277 s on 8 vCPUs (Intel Xeon).", "r²SCAN relaxations and responses to fields and strains, for 3 phases, in our DFT code (96 atoms): 5,491 s on 16 vCPUs (Intel Xeon).", "the phases relaxed again in PBEsol, in our DFT code, with steps from PET-MAD (96 atoms): 147 s on 8 vCPUs (AMD EPYC).", "PBEsol relaxations and responses to fields and strains, for 3 phases, in our DFT code (96 atoms): 1,534 s on 16 vCPUs (AMD EPYC).", "the phases relaxed again in LDA, in our DFT code, with steps from PET-MAD (96 atoms): 511 s on 8 vCPUs (Intel Xeon).", "LDA relaxations and responses to fields and strains, for 3 phases, in our DFT code (96 atoms): 1,996 s on 16 vCPUs (AMD EPYC).", "HSE06 relaxations and responses to fields and strains, for 3 phases, in our DFT code (96 atoms): 576 s on one H100."]}